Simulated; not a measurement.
{"formula": "BaFe4Sb2O12", "space_group": "I4/m", "property": "electric field gradients and quadrupole couplings", "method": {"name": "r²SCAN+U (U = 2.5 eV on Fe)", "program": "dft", "known_error": "In our tests on 74 crystals, none a known magnet or with a U, 83 quadrupole couplings lay typically 10% from the measured ones, but small ones can be far off, and in four salts with nearly degenerate d orbitals Fe's Mössbauer splittings were mostly 1.6 to 3 times too large."}, "notes": ["The gradients are for atoms at rest. Vzz is the tensor's principal value of largest size. A coupling is the size of eQVzz/h, for the isotope's tabulated quadrupole moment Q (Stone, IAEA, INDC(NDS)-0833, 2021). A site's number counts its element's sites in the structure's order.", "Spin–orbit coupling is left out, which can move the gradients at and beside Sb. In our tests it moved some heavy elements' by next to nothing, and Bi's in Bi₂Se₃ by over half.", "The gradients are those of the magnetic state, whose order, uneven filling of the orbitals or slight distortion can give a site a gradient or an asymmetry that the structure's symmetry forbids. Where it makes a site's atoms differ, the largest is given. An NQR line leaves out the hyperfine field of that order, which would split it.", "The remaining notes are on the crystal's structure and ground state.", "In our tests on oxides, the gap in r²SCAN with a U missed measured ones by 0.5 eV on average, and was about as often too wide as too narrow.", "r²SCAN+U can choose the wrong magnetic order, or give one to a crystal that really has none."], "caution": "Some of these results are doubtful; see the notes after them.", "values": {"sites": {"Ba": {"Vzz_1e21_V_per_m2": 13.1, "asymmetry": 0.0, "isotope": "137Ba", "quadrupole_coupling_size_MHz": 74.8, "highest_NQR_line_MHz": 37.4}, "Fe": {"Vzz_1e21_V_per_m2": 2.85, "asymmetry": 0.54}, "Sb": {"Vzz_1e21_V_per_m2": 4.84, "asymmetry": 0.24, "Vzz_axis": "at right angles to c", "isotope": "121Sb", "quadrupole_coupling_size_MHz": 63.5, "highest_NQR_line_MHz": 18.8}, "O1": {"Vzz_1e21_V_per_m2": 4.38, "asymmetry": 0.32, "isotope": "17O", "quadrupole_coupling_size_MHz": 2.71, "highest_NQR_line_MHz": 0.797}, "O2": {"Vzz_1e21_V_per_m2": 8.45, "asymmetry": 0.93, "isotope": "17O", "quadrupole_coupling_size_MHz": 5.23, "highest_NQR_line_MHz": 1.4}, "O3": {"Vzz_1e21_V_per_m2": -7.38, "asymmetry": 0.83, "isotope": "17O", "quadrupole_coupling_size_MHz": 4.57, "highest_NQR_line_MHz": 1.24}, "O4": {"Vzz_1e21_V_per_m2": 5.44, "asymmetry": 0.43, "isotope": "17O", "quadrupole_coupling_size_MHz": 3.37, "highest_NQR_line_MHz": 0.976}}}, "structure": {"cell": {"a": 10.194, "c": 9.174}, "sites": [["Ba", "4e", 0, 0, 0.2219], ["Fe", "16i", 0.1482, 0.3374, 0.1657], ["Sb", "8h", 0.1684, 0.652, 0], ["O", "8h", 0.1535, 0.1965, 0], ["O", "8h", 0.1585, 0.4609, 0], ["O", "16i", 0.0427, 0.67, 0.165], ["O", "16i", 0.1523, 0.2011, 0.3371]], "relaxed_in": "r²SCAN+U (U = 2.5 eV on Fe)", "starting_structure": "a guess, made by putting other elements into another crystal's structure, and relaxing or resizing it with learned potentials"}, "ground_state": {"method": "r²SCAN+U", "program": "dft", "energy_above_hull_meV_per_atom": 11, "magnetic_order": "antiferromagnetic"}, "notes_on_the_results": {"notes": ["By Löwdin's projections, Sb's p orbital along the axis of Vzz holds 0.58 electrons, and the two across it 0.60 each on average. These counts move charge from anions to cations, so they compare only between sites with like neighbours, and to about 0.03 electron. In our tests an imbalance of under 0.2 electron followed the gradient poorly.", "Where the asymmetry is near 1, Vzz's sign and axis say little."]}, "run_times": {"this_property": ["r²SCAN+U single point with electric field gradients (38 atoms, 96 k-points, spin-polarised): 85 s on 16 vCPUs (AMD EPYC).", "r²SCAN+U single point (38 atoms, 96 k-points, spin-polarised): 99 s on 16 vCPUs (AMD EPYC).", "Together these used 49 vCPU-minutes."]}}